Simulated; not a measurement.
{"formula": "Ba3CeZrS6", "space_group": "R-3c", "property": "orbital make-up of the electronic states", "method": {"name": "r²SCAN+rVV10, with Löwdin's projections of the states", "program": "our DFT code", "known_error": "In our tests on 61 crystals, our DFT code and VASP agreed within 0.05 eV on a centre and 1 point on a share nine times in ten, but another choice of orbitals often changes a share by 10 to 60% of itself, and typically moves a centre by 0.1 eV, or by 0.3 for an early metal's d and 0.7 for a metal's p."}, "notes": ["Our DFT code projects the states on free atoms' orbitals, made orthogonal by Löwdin's method, and our own script averages over energy, so counts and shares are approximate.", "A shell's centre is the mean energy of the middle 80% of its filled states, over all its element's atoms, and its marks are the means around their 10% and 90% points. Its count includes its share of the bonds, so a formally empty shell has one too.", "Energies are from the valence-band top, and states are counted down to −12 eV, or −17 for Ba 5p, Ce 5d, Zr 4d and S 3p. A shell may have gaps between its marks, so its centre is a mean and needn't be a level. Weight in a distant band can pull a mark far out, and the centre too.", "The shares of the highest filled and the lowest empty state are means over any states that are degenerate with them. Those within 0.3 eV can differ, since a flatter band nearby can outweigh that state.", "The rest of the states lies in shells that aren't named, such as most elements' outer s, or in no orbital, as between the atoms. Most metals' empty p shells aren't projected on, so their neighbours' counts and shares take in part of that weight.", "The empty d shell of Ba is projected on for the shares, and not for the counts.", "The d shells of Ba and Ce are wide enough to take in part of the neighbours' states, so their weight in the filled states can be too high.", "These states are calculated without spin–orbit coupling, which would split Ba 5p and Ce 4f.", "The remaining notes are on the crystal's structure and ground state.", "r²SCAN leaves the 4f electron of trivalent Ce at the Fermi level, which can make an insulator a metal. A partly filled 4f shell has several states in r²SCAN, and a calculation can end in one that is up to 0.1 eV per atom above the lowest.", "Beside the open 4f shell of trivalent Ce, Eu or Yb, the gap in r²SCAN+rVV10 usually opens at the 4f levels, and was 4 to 8 times too narrow in our tests on five oxides.", "r²SCAN+rVV10 can choose the wrong magnetic order, or give one to a crystal that really has none."], "structure": {"cell": {"a": 12.179, "c": 13.916}, "sites": [["Ba", "18e", 0.373, 0, 0.25], ["Ce", "6a", 0, 0, 0.25], ["Zr", "6b", 0, 0, 0], ["S", "36f", 0.0258, 0.1841, 0.3894]], "relaxed_in": "r²SCAN+rVV10", "starting_structure": "a guess, made by putting other elements into another crystal's structure, and relaxing or resizing it with learned potentials"}, "values": {"filled_shells": {"Ba 5p": {"electrons_per_atom": 6.0, "centre_eV": -13.94, "lower_mark_eV": -14.7, "upper_mark_eV": -12.8}, "Ce 5d": {"electrons_per_atom": 2.0, "centre_eV": null, "lower_mark_eV": null, "upper_mark_eV": -1.1}, "Ce 4f": {"electrons_per_atom": 1.2, "centre_eV": -0.64, "lower_mark_eV": -3.0, "upper_mark_eV": -0.1}, "Zr 4d": {"electrons_per_atom": 2.7, "centre_eV": null, "lower_mark_eV": null, "upper_mark_eV": -0.4}, "S 3p": {"electrons_per_atom": 5.0, "centre_eV": -3.69, "lower_mark_eV": -4.8, "upper_mark_eV": -2.6}}, "shares_within_0.3_eV_of_the_valence_band_top_percent": {"Zr 4d": 32, "Ce 4f": 24, "Ce 5d": 19, "Ba 5d": 10, "S 3p": 10, "the rest": 6}, "shares_within_0.3_eV_of_the_conduction_band_bottom_percent": {"Ce 4f": 34, "Zr 4d": 30, "Ba 5d": 18, "Ce 5d": 6, "S 3p": 6, "the rest": 5}, "shares_of_the_highest_filled_state_percent": {"Zr 4d": 35, "Ce 4f": 28, "Ce 5d": 14, "S 3p": 10, "Ba 5d": 8, "the rest": 4}, "shares_of_the_lowest_empty_state_percent": {"Zr 4d": 34, "Ba 5d": 33, "Ce 4f": 15, "Ce 5d": 5, "S 3p": 5, "the rest": 8}}, "ground_state": {"method": "r²SCAN+rVV10", "program": "our DFT code", "energy_above_hull_meV_per_atom": 0, "magnetic_order": "antiferromagnetic"}, "notes_on_the_results": {"notes": ["Part of Ce 5d lies far down, among the s bands, which pull its lower mark down to −13.2 eV, and can pull its centre too, which comes out at −4.69 eV, so neither is given as a value.", "Part of Zr 4d lies far down, among the s bands, which pull its lower mark down to −10.5 eV, and can pull its centre too, which comes out at −4.19 eV, so neither is given as a value.", "The highest energy at which Ba 5p holds most of the states is −13.58 eV, with no empty range between that and the next filled states."]}, "run_times": {"this_property": ["Our DFT code, r²SCAN+rVV10 single point with density of states, 2 runs (44 atoms, 36 k-points, 175-point k-mesh for the density of states, spin-polarised): 30 to 40 min each on 16 vCPUs (Intel Xeon).", "Of these, the runs added for the analysis of the shells (methods run: r²SCAN+rVV10) used 8.1 vCPU-hours.", "Of these, the runs added for the analysis of the band edges (methods run: r²SCAN+rVV10) used 11 vCPU-hours.", "A calculation may also rest on runs that weren't added for it."]}}